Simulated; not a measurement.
{"formula": "MgMoB4", "space_group": "P6/mmm", "property": "plasma frequency and Fermi velocity", "method": {"name": "r²SCAN", "program": "The DFT code and BoltzTraP2 26.3.1", "known_error": "In our tests on 28 metals, its plasma frequencies missed the measured ones by 13% in the median and were mostly too high, most of all in the magnets Fe and FeSn, at 1.7 and 2.6 times the measured."}, "notes": ["BoltzTraP2 interpolated the bands from 1760 irreducible k-points. The sums over the Fermi surface are at 300 K, without spin–orbit coupling. The plasma frequency is Drude's, unscreened. All electrons are taken to have one mean free path λ, which isn't calculated. Correlations that make electrons heavier are left out."], "values": {"plasma_frequency_eV": 5.01, "rms_fermi_velocity_1e5_m_per_s": 7.41, "resistivity_times_mean_free_path_1e-16_ohm_m2": 14.7, "lowest_plasma_frequency_eV": 3.27, "highest_plasma_frequency_eV": 5.68, "resistivity_times_mean_free_path_along_best_axis_1e-16_ohm_m2": 11.5, "resistivity_times_mean_free_path_along_worst_axis_1e-16_ohm_m2": 32.4}, "structure": {"cell": {"a": 3, "c": 6.97}, "sites": [["Mg", "1a", 0, 0, 0], ["Mo", "1b", 0, 0, 0.5], ["B", "4h", "1/3", "2/3", 0.2577]], "relaxed_in": "r²SCAN", "starting_structure": "a calculated one, made by putting other elements into a structure from the Materials Project or the Crystallography Open Database and relaxing it with the learned potential PET-OMat"}, "ground_state": {"method": "r²SCAN", "program": "dft", "energy_above_hull_meV_per_atom": 33, "magnetic_order": "none"}, "notes_on_the_results": {"notes": ["The plasma frequency is 5.68 eV in the ab plane and 3.27 along c, with a root mean square of 5.01. On their own k-mesh, these sums have 0.16 states per eV and atom at the Fermi level.", "The resistivity times λ is 11.5 × 10⁻¹⁶ Ω m² in the ab plane and 32.4 along c, with a harmonic mean of 14.7.", "The remaining notes are on the crystal's structure and ground state.", "The crystal lies 33 meV per atom above another structure of this formula, one from OQMD in space group Immm."]}, "run_times": {"this_property": ["r²SCAN single point with band energies, 5 runs (6 atoms, 1,014 k-points): from 7 s to 15 s (both of those: bands at 320 k-points) on 4 vCPUs (Intel Xeon), summing to 53 s.", "r²SCAN single point with band energies, 2 runs (6 atoms, 1,014 k-points): 6 s (bands at 1,760 k-points) and 7 s (bands at 672 k-points) on 16 vCPUs.", "BoltzTraP2, band interpolation and Boltzmann transport, 4 runs (6 atoms, 2 bands): from 6 s (120 irreducible k-points) to 40 s (1,760 irreducible k-points) on 4 vCPUs (AMD EPYC), summing to 64 s.", "Together these used 11 vCPU-minutes."]}}